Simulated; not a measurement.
{"formula": "ScPd5Si", "space_group": "P4/mmm", "property": "orbital make-up of the electronic states", "method": {"name": "r²SCAN, with Löwdin's projections of the states", "program": "our DFT code", "known_error": "In our tests on 61 crystals, our DFT code and VASP agreed within 0.05 eV on a centre and 1 point on a share nine times in ten, but another choice of orbitals often changes a share by 10 to 60% of itself, and typically moves a centre by 0.1 eV, or by 0.3 for an early metal's d and 0.7 for a metal's p."}, "notes": ["Our DFT code projects the states on free atoms' orbitals, made orthogonal by Löwdin's method, and our own script averages over energy, so counts and shares are approximate.", "A shell's centre is the mean energy of the middle 80% of its filled states, over all its element's atoms, and its marks are the means around their 10% and 90% points. Its count includes its share of the bonds, so a formally empty shell has one too.", "Energies are from the Fermi level, and states are counted down to −12 eV, or −17 for Sc 3d and Si 3p. A shell may have gaps between its marks, so its centre is a mean and needn't be a level. Weight in a distant band can pull a mark far out, and the centre too.", "Densities of states are of both spins, and are converged to about 5%, except beside narrow peaks and in dips. Those at the Fermi level are averaged over about 0.1 eV, so beside a steep edge they take in its tail.", "The d shell of Sc is wide enough to take in part of the neighbours' states, so its weight in the filled states and at the Fermi level can be too high."], "caution": "Some of these results are doubtful; see the notes after them.", "values": {"filled_shells": {"Sc 3d": {"electrons_per_atom": 1.7, "centre_eV": -2.57, "lower_mark_eV": -4.7, "upper_mark_eV": -0.6}, "Pd 4d": {"electrons_per_atom": 9.3, "centre_eV": -3.14, "lower_mark_eV": -5.0, "upper_mark_eV": -1.4}, "Si 3p": {"electrons_per_atom": 2.7, "centre_eV": -4.21, "lower_mark_eV": -6.0, "upper_mark_eV": -0.9}}, "states_at_the_fermi_level_per_eV_per_atom": 0.16, "mean_states_per_eV_per_atom_in_ranges_from_the_fermi_level": {"−1.5 to 0 eV": 0.64, "−0.3 to 0 eV": 0.2, "0 to 0.3 eV": 0.16, "0 to 1.5 eV": 0.23}, "shares_at_the_fermi_level_percent": {"Pd 4d": 25, "Sc 3d": 15, "Si 3p": 14, "the rest": 46}, "states_at_the_fermi_level_per_eV_per_atom_of_its_element": {"Sc 3d": 0.16, "Pd 4d": 0.055, "Si 3p": 0.15}}, "structure": {"cell": {"a": 3.947, "c": 6.944}, "sites": [["Sc", "1a", 0, 0, 0], ["Pd", "1c", 0.5, 0.5, 0], ["Pd", "4i", 0, 0.5, 0.2944], ["Si", "1d", 0.5, 0.5, 0.5]], "relaxed_in": "r²SCAN", "starting_structure": "a calculated one from the Alexandria database"}, "ground_state": {"method": "r²SCAN", "program": "our DFT code", "energy_above_hull_meV_per_atom": 0, "magnetic_order": "none"}, "notes_on_the_results": {"notes": ["Within 1.5 eV of the Fermi level the density of states, per eV and atom and averaged over about 0.1 eV, is highest (1.10) at the lower end of that range. Within 1.5 eV of the Fermi level it is lowest (0.13) at +0.60 eV.", "The rest of the states lies in shells that aren't named, such as most elements' outer s, or in no orbital, as between the atoms. At the Fermi level it is so large that the named shells are a poor description. Most metals' empty p shells aren't projected on, so their neighbours' counts and shares take in part of that weight."]}, "run_times": {"this_property": ["Our DFT code, r²SCAN single point with density of states (7 atoms, 405 k-points, 2,890-point k-mesh for the density of states): 35 s on 4 vCPUs (AMD EPYC)."]}}